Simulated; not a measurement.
{"formula": "Sr2LaCu3O7", "space_group": "Pmmm", "property": "relaxed structure and formation energy", "method": {"name": "r²SCAN", "program": "dft", "known_error": "On oxides and halides in our tests, it missed measured formation enthalpies by 0.07 eV per atom and volumes by 1% on average. Its competing phases and elements may have used any of our builds. Put on one zero, their energies agreed within 0.13 meV per atom in nine of ten, but about one magnetic run in fifty ended in another state."}, "notes": ["A learned potential took the relaxation's first steps, and DFT finished it. No distortion of lower symmetry was looked for, except any that an order of spins or orbitals brings, so the crystal may be unstable against one.", "The hull is built from a list of measured and predicted phases of these elements, in the same method. Most of those were relaxed by a learned potential and then loosely by DFT, which in a few left the potential's cell as it was.", "In our tests the cohesive energies of 22 transition metals missed by 0.4 eV per atom on average, and a compound carries its elements' errors in proportion.", "The states at the Fermi level are averaged over about 0.1 eV.", "A label such as Cu1 counts that element's sites, in the structure's order.", "The formation energy is relative to fcc Sr (ferromagnetic in r²SCAN, unlike the real metal; the moments lower that metal by about 8 meV per Sr atom), double hcp La, fcc Cu and O₂ molecules.", "Our list of phases has no other structure of this formula, so none was compared.", "Without a U, r²SCAN can turn an insulating oxide or halide with moments into a metal.", "r²SCAN can give a metal moments that are too large, or that the real one lacks, and can choose the wrong order."], "structure": {"cell": {"a": 3.762, "b": 3.882, "c": 11.552}, "sites": [["Sr", "2q", 0, 0, 0.3218], ["La", "1a", 0, 0, 0], ["Cu", "1h", 0.5, 0.5, 0.5], ["Cu", "2t", 0.5, 0.5, 0.1605], ["O", "1d", 0.5, 0, 0.5], ["O", "2r", 0, 0.5, 0.1371], ["O", "2s", 0.5, 0, 0.1418], ["O", "2t", 0.5, 0.5, 0.3417]], "relaxed_in": "r²SCAN", "before_relaxation": {"source": "a calculated one, made by putting other elements into a structure from the Materials Project or the Crystallography Open Database and relaxing it with the learned potential PET-OMat", "space_group": "Pmmm", "cell": {"a": 3.769, "b": 3.934, "c": 11.712}, "sites": [["Sr", "2q", 0, 0, 0.3236], ["La", "1a", 0, 0, 0], ["Cu", "1h", 0.5, 0.5, 0.5], ["Cu", "2t", 0.5, 0.5, 0.161], ["O", "1d", 0.5, 0, 0.5], ["O", "2r", 0, 0.5, 0.1327], ["O", "2s", 0.5, 0, 0.1405], ["O", "2t", 0.5, 0.5, 0.3412]]}}, "values": {"formation_energy_eV_per_atom": -2.038, "energy_above_hull_meV_per_atom": 29, "cohesive_energy_eV_per_atom": 5.04, "band_gap_eV": 0.0, "states_at_fermi_level_per_eV_per_atom": 0.19, "unenhanced_sommerfeld_coefficient_mJ_per_K2_per_mol_of_atoms": 0.44, "density_g_per_cm3": 6.07, "volume_Å3_per_atom": 12.98, "magnetic_order": "antiferromagnetic", "kind_of_order_is_decided_in_this_method": true, "net_moment_μB_per_formula_unit": 0.0, "dimensions_of_bonding": 3, "is_polar": false, "nearest_neighbours_Å": {"Cu–O": 1.83, "La–O": 2.49, "Sr–O": 2.71}, "neighbours": {"Sr": "10 O at 2.71 to 2.88 Å", "La": "8 O (4 at 2.49 and 4 at 2.50 Å) [LaO₈ cube]", "Cu1": "4 O (2 at 1.83 and 2 at 1.94 Å) [CuO₄ square]", "Cu2": "5 O (2 at 1.90, 2 at 1.95 and 1 at 2.09 Å) [CuO₅ square pyramid]", "O1": "2 Cu at 1.94 Å (180° apart) and 4 Sr at 2.79 Å", "O2 and O3": "2 Cu at 1.90 to 1.95 Å (164 to 167° apart), 2 La at 2.49 to 2.50 Å and 2 Sr at 2.80 to 2.88 Å", "O4": "2 Cu at 1.83 and 2.09 Å (180° apart) and 4 Sr at 2.71 Å"}, "shortest_distances_of_other_pairs_Å": {"La–Cu": 3.28, "Sr–Cu": 3.28, "Cu–Cu": 3.71, "Sr–La": 3.72, "Sr–Sr": 3.76, "La–La": 3.76}, "lowest_mixture_of_other_formulas": [{"formula": "LaCu2O4", "space_group": "C2/c", "share_of_atoms": 0.538, "formation_energy_eV_per_atom": -1.852, "structure_is_from": "the Materials Project"}, {"formula": "Sr2CuO3", "space_group": "Immm", "share_of_atoms": 0.462, "formation_energy_eV_per_atom": -2.317, "structure_is_from": "the Materials Project"}], "energy_above_that_mixture_meV_per_atom": 29}, "notes_on_the_results": {"notes": ["Through its 10 O, Sr shares faces with 4 Sr, 1 La and 4 Cu, edges with 1 Sr and 4 Cu, and corners with 6 Sr and 4 La. Through its 8 O, La shares faces with 2 Sr, edges with 4 La and 8 Cu, and corners with 8 Sr. Through its 4 O, Cu1 shares edges with 8 Sr, and corners with 4 Cu (Cu–O–Cu 180°). Through its 5 O, Cu2 shares faces with 4 Sr, edges with 4 La, and corners with 5 Cu (Cu–O–Cu 164 to 180°)."]}, "run_times": {"relaxation_and_ground_state": ["The learned potential PET-MAD, first guess at the structure, which DFT may not use (13 atoms): 10 s on 4 vCPUs (AMD EPYC).", "r²SCAN single point, 9 runs (13 atoms): from 12 s (120 k-points, light settings) to 35 s (486 k-points) on 4 vCPUs, summing to 2.7 min.", "r²SCAN single point, 7 runs (26 atoms, spin-polarised): from 10 s (64 k-points, light settings) to 26 s (243 k-points) on 16 vCPUs (AMD EPYC), summing to 1.7 min.", "r²SCAN relaxation, 5 runs (spin-polarised): from 19 s (13 atoms, 240 k-points, 5 steps) to 27 s (13 atoms, 240 k-points, 6 steps) on 16 vCPUs (AMD EPYC), summing to 2.0 min.", "r²SCAN relaxation (26 atoms, 135 k-points, spin-polarised, 6 steps): 8.0 min on 16 vCPUs (AMD EPYC).", "r²SCAN single point, 2 runs (26 atoms, 243 k-points, spin-polarised): 2.2 to 2.3 min each on 16 vCPUs (AMD EPYC).", "r²SCAN single point with band energies (26 atoms, 243 k-points, bands at 110 k-points, spin-polarised): 55 s on 16 vCPUs (AMD EPYC).", "Together these used 4.7 vCPU-hours."]}}